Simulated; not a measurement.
{"formula": "Cd3BeSe4", "space_group": "P-43m", "property": "relaxed structure and formation energy", "method": {"name": "r²SCAN+rVV10", "program": "dft", "known_error": "On compounds with a large volume per atom in our tests, it missed measured formation enthalpies by 0.06 eV per atom and volumes by 1.7% on average. Its competing phases and elements may have used any of our builds. Put on one zero, their energies agreed within 0.13 meV per atom in nine of ten, but about one magnetic run in fifty ended in another state."}, "notes": ["A learned potential took the relaxation's first steps, and DFT finished it. No distortion of lower symmetry was looked for, except any that an order of spins or orbitals brings, so the crystal may be unstable against one.", "The hull is built from a list of measured and predicted phases of these elements, in the same method. Most of those were relaxed by a learned potential and then loosely by DFT, which in a few left the potential's cell as it was.", "The formation energy is relative to hcp Cd, hcp Be and trigonal Se.", "Our list of phases has no other structure of this formula, so none was compared.", "The gap in r²SCAN+rVV10 is typically 20 to 30% too narrow, by our tests."], "structure": {"cell": {"a": 5.855}, "sites": [["Cd", "3c", 0, 0.5, 0.5], ["Be", "1a", 0, 0, 0], ["Se", "4e", 0.2238, 0.2238, 0.2238]], "relaxed_in": "r²SCAN+rVV10", "before_relaxation": {"source": "a calculated one from the Alexandria database", "space_group": "P-43m", "cell": {"a": 5.93}, "sites": [["Cd", "3c", 0, 0.5, 0.5], ["Be", "1a", 0, 0, 0], ["Se", "4e", 0.2227, 0.2227, 0.2227]]}}, "values": {"formation_energy_eV_per_atom": -0.743, "energy_above_hull_meV_per_atom": 37, "cohesive_energy_eV_per_atom": 3.08, "band_gap_eV": 1.63, "gap_is_direct": true, "least_direct_gap_eV": 1.63, "density_g_per_cm3": 5.48, "volume_Å3_per_atom": 25.09, "magnetic_order": "none", "dimensions_of_bonding": 3, "is_polar": false, "nearest_neighbours_Å": {"Be–Se": 2.27, "Cd–Se": 2.64}, "neighbours": {"Cd": "4 Se at 2.64 Å [CdSe₄ tetrahedron, angles 104 to 120°]", "Be": "4 Se at 2.27 Å [BeSe₄ tetrahedron]", "Se": "1 Be at 2.27 Å and 3 Cd at 2.64 Å"}, "lowest_mixture_of_other_formulas": [{"formula": "CdSe", "space_group": "P6_3mc", "share_of_atoms": 0.75, "formation_energy_eV_per_atom": -0.726, "structure_is_from": "the Materials Project"}, {"formula": "BeSe", "space_group": "F-43m", "share_of_atoms": 0.25, "formation_energy_eV_per_atom": -0.943, "structure_is_from": "the Materials Project"}], "energy_above_that_mixture_meV_per_atom": 37}, "notes_on_the_results": {"notes": ["Through its 4 Se, Cd shares corners with 8 Cd (Cd–Se–Cd 104°) and 4 Be. Through its 4 Se, Be shares corners with 12 Cd.", "The relaxed crystal is itself among the listed phases, one built by analogy.", "No moments survive from a start with parallel spins.", "The band gap is direct, at Γ."]}, "run_times": {"relaxation_and_ground_state": ["The learned potential PET-MAD, first guess at the structure, which DFT may not use (8 atoms): 10 s on 4 vCPUs (Intel Xeon).", "r²SCAN+rVV10 single point, 2 runs (8 atoms): 10 s (54 k-points, spin-polarised) and 10 s (256 k-points) on 4 vCPUs.", "r²SCAN+rVV10 relaxation (8 atoms, 54 k-points, 5 steps): 9 s on 4 vCPUs (Intel Xeon).", "r²SCAN+rVV10 single point with band energies, 3 runs (8 atoms, 54 k-points): from 7 s (bands at 19 k-points) to 7 s (bands at 8 k-points) on 4 vCPUs (AMD EPYC), summing to 21 s.", "Together these used 4.0 vCPU-minutes."]}}